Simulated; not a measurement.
{"formula": "C24H12I4N2", "space_group": "P-1", "property": "orbital make-up of the electronic states", "method": {"name": "r²SCAN+rVV10, with Löwdin's projections of the states", "program": "our DFT code", "known_error": "In our tests on 61 crystals, our DFT code and VASP agreed within 0.05 eV on a centre and 1 point on a share nine times in ten, but another choice of orbitals often changes a share by 10 to 60% of itself, and typically moves a centre by 0.1 eV, or by 0.3 for an early metal's d and 0.7 for a metal's p."}, "notes": ["Our DFT code projects the states on free atoms' orbitals, made orthogonal by Löwdin's method, and our own script averages over energy, so counts and shares are approximate.", "A shell's centre is the mean energy of the middle 80% of its filled states, over all its element's atoms, and its marks are the means around their 10% and 90% points. Its count includes its share of the bonds, so a formally empty shell has one too.", "Energies are from the valence-band top, and states are counted down to −12 eV. A shell may have gaps between its marks, so its centre is a mean and needn't be a level. Weight in a distant band can pull a mark far out, and the centre too.", "The shares of the highest filled and the lowest empty state are means over any states that are degenerate with them. Those within 0.3 eV can differ, since a flatter band nearby can outweigh that state.", "The rest of the states lies in shells that aren't named, such as most elements' outer s, or in no orbital, as between the atoms.", "These states are calculated without spin–orbit coupling, which would split I 5p.", "The remaining notes are on the crystal's structure and ground state.", "In a crystal of molecules, the gap in r²SCAN+rVV10 was typically 35 to 45% narrower than by G₀W₀ in our tests."], "caution": "Some of these results are doubtful; see the notes after them.", "values": {"filled_shells": {"C 2p": {"electrons_per_atom": 2.8, "centre_eV": -5.01, "lower_mark_eV": -9.8, "upper_mark_eV": -1.1}, "H 1s": {"electrons_per_atom": 0.7, "centre_eV": -6.16, "lower_mark_eV": -10.2, "upper_mark_eV": -3.6}, "N 2p": {"electrons_per_atom": 3.5, "centre_eV": -4.26, "lower_mark_eV": -9.7, "upper_mark_eV": -1.1}, "I 5p": {"electrons_per_atom": 4.8, "centre_eV": -1.84, "lower_mark_eV": -5.2, "upper_mark_eV": -0.4}}, "shares_within_0.3_eV_of_the_valence_band_top_percent": {"C 2p": 56, "I 5p": 41, "N 2p": 2, "the rest": 1}, "shares_within_0.3_eV_of_the_conduction_band_bottom_percent": {"C 2p": 89, "N 2p": 6, "I 5p": 2, "the rest": 3}, "shares_of_the_highest_filled_state_percent": {"C 2p": 75, "I 5p": 21, "N 2p": 4, "the rest": 1}, "shares_of_the_lowest_empty_state_percent": {"C 2p": 88, "N 2p": 8, "I 5p": 1, "the rest": 3}}, "structure": {"cell": {"a": 6.74, "b": 9.063, "c": 10.063, "alpha": 97.2, "beta": 106.11, "gamma": 93.8}, "sites": [["C", "2i", 0.0383, 0.0665, 0.4899], ["C", "2i", 0.1039, 0.1882, 0.4706], ["C", "2i", 0.1545, 0.3604, 0.3126], ["C", "2i", 0.1667, 0.3303, 0.4461], ["C", "2i", 0.2132, 0.5058, 0.2932], ["C", "2i", 0.2128, 0.5424, 0.1606], ["C", "2i", 0.2403, 0.4502, 0.5594], ["C", "2i", 0.2726, 0.6861, 0.1471], ["C", "2i", 0.2792, 0.6194, 0.4128], ["C", "2i", 0.3339, 0.7988, 0.2653], ["C", "2i", 0.3371, 0.7664, 0.3957], ["C", "2i", 0.4587, 0.0612, 0.0193], ["H", "2i", 0.1004, 0.2722, 0.2235], ["H", "2i", 0.1672, 0.4544, 0.071], ["H", "2i", 0.2546, 0.4285, 0.6654], ["H", "2i", 0.2736, 0.7139, 0.0456], ["H", "2i", 0.381, 0.9118, 0.2529], ["H", "2i", 0.3856, 0.8519, 0.4871], ["N", "2i", 0.2915, 0.5873, 0.5436], ["I", "2i", 0.1814, 0.1234, 0.8915], ["I", "2i", 0.4208, 0.7913, 0.7889]], "relaxed_in": "r²SCAN+rVV10", "starting_structure": "a measured one from the Crystallography Open Database"}, "ground_state": {"method": "r²SCAN+rVV10", "program": "our DFT code", "energy_above_hull_meV_per_atom": 388, "magnetic_order": "none"}, "notes_on_the_results": {"notes": ["What a shell has below the lowest energy that is counted, as in the 2s bands of N, O and F, is left out, so its count can be short. That limit may run through a band here, so the marks and centres of H 1s may depend on it."]}, "run_times": {"this_property": ["Our DFT code, r²SCAN+rVV10 single point with density of states (42 atoms, 36 k-points, 378-point k-mesh for the density of states): 3.4 min on 16 vCPUs (Intel Xeon)."]}}